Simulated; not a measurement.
{"series": "The resistivity of Ge in place of an atom in conductors for wiring (those whose own defects typically add over 60 µΩ·cm per at.%)", "what_changes": "the conductor, and the site in a compound", "about": "These values are gathered from the members' own records, and the series may have further members that aren't given here. A pair of members is compared in the methods that have both. The methods disagree on it if two put it in opposite orders, each by more than any stated margin, and it's otherwise too close to tell if one is within that margin. Signs are counted likewise. A percentage is null where the mean size is within the margin. Agreement between methods doesn't show that they're right.", "quantities": [{"quantity": "the added resistivity in the dilute limit, in µΩ·cm per at.%, as a mean over directions", "methods_and_checks": ["The cold residual resistivity of a lone relaxed defect, by plane-wave PAW DFT, with no spin–orbit coupling. This method passed its lab check on elemental metals. The main method differed from the measured residual resistivities of 67 solutes and vacancies, in 12 elemental metals, by 30% on average, where our limit for passing is 35%. The 6 vacancies were off by a factor of 1.6 on average (5 too high), and the 12 solutes in cobalt by a factor of 1.6 on average (11 too low). The worst was a magnetic solute, too low by a factor of 4.9 in r²SCAN, but within a quarter in three other functionals. The main method differed from 6 less certain values, among them Ru's only two, by a factor of 2.3 on average. We found no measurement for Rh, Ir or a compound."], "members": [{"member": "CoSi: Ge on the Co site", "note": "Its final runs have a smearing of 0.03 eV, in place of our usual 0.1, unless this note says otherwise. Defects add very much in this crystal, as they do in semimetals. The value is only the slope at vanishing concentration, with the pure, cold crystal's Fermi level. A whole at.% would shift and blur the bands, and may add far less, as it may at room temperature. The small cell's value is 45% higher, so the large one's may not have converged. Its r²SCAN energy of formation is about 0.6 eV lower than in the small cell, and so may not have converged. In r²SCAN, PBEsol, RPBE and LAK the program warns that the defect's disturbance fills the supercell.", "r²SCAN": 2850.0, "PBEsol": 2210.0, "RPBE": 2150.0, "LAK": 3710.0}, {"member": "CoSi: Ge on the Si site", "note": "Its final runs have a smearing of 0.03 eV, in place of our usual 0.1, unless this note says otherwise. Defects add very much in this crystal, as they do in semimetals. The value is only the slope at vanishing concentration, with the pure, cold crystal's Fermi level. A whole at.% would shift and blur the bands, and may add far less, as it may at room temperature. In LAK the program warns that the defect's disturbance fills the supercell.", "r²SCAN": 4.24, "PBEsol": 2.77, "RPBE": 3.03, "LAK": 7.02}, {"member": "MoSi2: Ge on the Mo site", "note": "Defects add very much in this crystal, as they do in semimetals. The value is only the slope at vanishing concentration, with the pure, cold crystal's Fermi level. A whole at.% would shift and blur the bands, and may add far less, as it may at room temperature. The small cell's value is 52% higher, so the large one's may not have converged. Its r²SCAN energy of formation is about 0.4 eV lower than in the small cell, and so may not have converged. In r²SCAN, PBEsol, RPBE and LAK the program warns that the defect's disturbance fills the supercell.", "r²SCAN": 306.0, "PBEsol": 320.0, "RPBE": 428.0, "LAK": 383.0}, {"member": "MoSi2: Ge on the Si site", "note": "Defects add very much in this crystal, as they do in semimetals. The value is only the slope at vanishing concentration, with the pure, cold crystal's Fermi level. A whole at.% would shift and blur the bands, and may add far less, as it may at room temperature.", "r²SCAN": 0.153, "PBEsol": 0.163, "RPBE": 0.151, "LAK": 0.146}, {"member": "RhSi: Ge on the Rh site", "note": "Defects add very much in this crystal, as they do in semimetals. The value is only the slope at vanishing concentration, with the pure, cold crystal's Fermi level. A whole at.% would shift and blur the bands, and may add far less, as it may at room temperature. The small cell's value is 29% lower, so the large one's may not have converged.", "r²SCAN": 204.0, "PBEsol": 184.0, "RPBE": 199.0, "LAK": 233.0}, {"member": "RhSi: Ge on the Si site", "note": "Defects add very much in this crystal, as they do in semimetals. The value is only the slope at vanishing concentration, with the pure, cold crystal's Fermi level. A whole at.% would shift and blur the bands, and may add far less, as it may at room temperature.", "r²SCAN": 8.77, "PBEsol": 9.21, "RPBE": 9.35, "LAK": 8.73}, {"member": "TiSi: Ge on the Si site", "note": "Defects add very much in this crystal, as they do in semimetals. The value is only the slope at vanishing concentration, with the pure, cold crystal's Fermi level. A whole at.% would shift and blur the bands, and may add far less, as it may at room temperature.", "r²SCAN": 0.935, "PBEsol": 0.851, "RPBE": 0.836, "LAK": 0.852}, {"member": "TiSi: Ge on the Ti site", "note": "Defects add very much in this crystal, as they do in semimetals. The value is only the slope at vanishing concentration, with the pure, cold crystal's Fermi level. A whole at.% would shift and blur the bands, and may add far less, as it may at room temperature.", "r²SCAN": 71.9, "PBEsol": 67.6, "RPBE": 64.3, "LAK": 73.1}, {"member": "VSi2: Ge on the Si site", "note": "Defects add very much in this crystal, as they do in semimetals. The value is only the slope at vanishing concentration, with the pure, cold crystal's Fermi level. A whole at.% would shift and blur the bands, and may add far less, as it may at room temperature.", "r²SCAN": 2.41, "PBEsol": 1.97, "RPBE": 1.91, "LAK": 2.31}, {"member": "VSi2: Ge on the V site", "note": "Defects add very much in this crystal, as they do in semimetals. The value is only the slope at vanishing concentration, with the pure, cold crystal's Fermi level. A whole at.% would shift and blur the bands, and may add far less, as it may at room temperature.", "r²SCAN": 71.4, "PBEsol": 65.2, "RPBE": 67.8, "LAK": 75.9}, {"member": "WSi2: Ge on the Si site", "note": "Defects add very much in this crystal, as they do in semimetals. The value is only the slope at vanishing concentration, with the pure, cold crystal's Fermi level. A whole at.% would shift and blur the bands, and may add far less, as it may at room temperature. The small cell's value is 32% lower, so the large one's may not have converged.", "r²SCAN": 0.146, "PBEsol": 0.159, "RPBE": 0.151, "LAK": 0.138}, {"member": "WSi2: Ge on the W site", "note": "Defects add very much in this crystal, as they do in semimetals. The value is only the slope at vanishing concentration, with the pure, cold crystal's Fermi level. A whole at.% would shift and blur the bands, and may add far less, as it may at room temperature. The small cell's value is 19% lower, so the large one's may not have converged. In LAK the program warns that the defect's disturbance fills the supercell.", "r²SCAN": 183.0, "PBEsol": 122.0, "RPBE": 108.0, "LAK": 266.0}], "agreement": {"margin": 0.1, "all methods": {"on_each_member's_sign": {"agree": 12, "disagree": 0}, "on_each_pair's_order": {"agree": 63, "disagree": 2, "too_close_to_tell": 1}}, "PBEsol against r²SCAN": {"on_each_member's_sign": {"agree": 12, "disagree": 0}, "on_each_pair's_order": {"agree": 65, "disagree": 0, "too_close_to_tell": 1}, "mean_difference": -59.9, "mean_absolute_difference_as_percent_of_the_mean_size": 20.2, "mean_absolute_difference_in_changes_between_members_as_percent_of_their_mean_size": 21.6}, "RPBE against r²SCAN": {"on_each_member's_sign": {"agree": 12, "disagree": 0}, "on_each_pair's_order": {"agree": 64, "disagree": 1, "too_close_to_tell": 1}, "mean_difference": -55.9, "mean_absolute_difference_as_percent_of_the_mean_size": 24.7, "mean_absolute_difference_in_changes_between_members_as_percent_of_their_mean_size": 26.7}, "LAK against r²SCAN": {"on_each_member's_sign": {"agree": 12, "disagree": 0}, "on_each_pair's_order": {"agree": 63, "disagree": 2, "too_close_to_tell": 1}, "mean_difference": 88.1, "mean_absolute_difference_as_percent_of_the_mean_size": 28.6, "mean_absolute_difference_in_changes_between_members_as_percent_of_their_mean_size": 29.7}}}]}